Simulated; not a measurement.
{"formula": "Rh5CuZn4", "space_group": "P4/mmm", "property": "magnetic ordering temperature, exchange couplings and magnons", "method": {"name": "r²SCAN linear response, with a classical Monte Carlo", "program": "The DFT code and UppASD 6.0.2"}, "notes": ["The spins are turned slightly, with all the electrons free to relax, and the energy is mapped on E = −Σ J e·e over pairs of unit vectors, so a positive J favours parallel spins.", "The model leaves out anisotropy, which can hold a collinear order against a small gain.", "The Curie–Weiss temperature is much rougher than an ordering temperature, and can have the wrong sign where couplings compete.", "A coupling's neighbours are the number of such pairs that an atom of its first site has, on average.", "An element's sites are numbered as they come in the structure."], "caution": "Some of these results are doubtful; see the notes after them.", "values": {"curie_temperature_K": null, "mean_field_temperature_K": null, "curie_weiss_temperature_K": 151, "model_keeps_the_order": false, "magnon_bandwidth_meV": null, "mean_spins_with_what_they_induce_μB": {"Rh3": 0.45}, "chief_couplings": [{"pair": "Rh3–Rh3", "distance_Å": 2.9, "neighbours": 1, "J_meV": 3.33}, {"pair": "Rh3–Rh3", "distance_Å": 2.98, "neighbours": 4, "J_meV": 5.12}, {"pair": "Rh3–Rh3", "distance_Å": 4.16, "neighbours": 4, "J_meV": 1.05}, {"pair": "Rh3–Rh3", "distance_Å": 4.21, "neighbours": 4, "J_meV": 0.52}, {"pair": "Rh3–Rh3", "distance_Å": 5.12, "neighbours": 4, "J_meV": 2.05}, {"pair": "Rh3–Rh3", "distance_Å": 5.96, "neighbours": 4, "J_meV": -1.07}, {"pair": "Rh3–Rh3", "distance_Å": 7.26, "neighbours": 8, "J_meV": 0.63}, {"pair": "Rh3–Rh3", "distance_Å": 12.34, "neighbours": 4, "J_meV": 0.08}]}, "structure": {"cell": {"a": 2.978, "c": 14.884}, "sites": [["Rh", "1a", 0, 0, 0], ["Rh", "2g", 0, 0, 0.2009], ["Rh", "2g", 0, 0, 0.4024], ["Cu", "1d", 0.5, 0.5, 0.5], ["Zn", "2h", 0.5, 0.5, 0.1004], ["Zn", "2h", 0.5, 0.5, 0.3016]], "relaxed_in": "r²SCAN", "starting_structure": "a calculated one from the Alexandria database"}, "ground_state": {"method": "r²SCAN", "program": "dft", "energy_above_hull_meV_per_atom": 39, "magnetic_order": "ferromagnetic", "kind_of_order_is_decided_in_this_method": false}, "notes_on_the_results": {"notes": ["In this calculation it is a metal. The moment on Cu (0.17 μB) counts as induced, and not as a spin. Induced moments are by Hirshfeld's partitioning.", "All of one atom's couplings add up to: Rh3 +39.1 meV. The model fades them out between 12 and 24 Å, and each sum is of the faded ones, though the chief couplings are given whole.", "Cooled in UppASD, the model ends in another collinear order, 0.35 meV per spin below this order. That gain is 1.7% of the cooled state's energy. In that state the Rh3–Rh3 pairs at 12.34 Å that are parallel in this order have a mean cosine of −1.00, and the Rh3–Rh3 pairs at 14.88 Å that are parallel in this order have a mean cosine of −1.00.", "In a classical Monte Carlo (UppASD) the cooled state orders at 114 K, against 154 K in mean field. Since that state isn't the collinear order that was calculated, neither of its temperatures is given as a value. Moments this small change their size as they turn, which the model leaves out, so the temperatures may be wrong by a factor of two or more.", "The response is on a k-mesh of 648 points, with a smearing of 0.1 eV.", "A metal's distant couplings converge slowly. In our test on 142 metals of up to 16 atoms, by the force theorem, a k-mesh 1.5 times as fine, with the couplings faded out by 36 Å, changed the mean-field temperature by a median 1%. It changed those stiffnesses and magnon speeds that we would give as values by a median 3%, and one in ten by over 14%, and it reversed the order's stability against small turns in 9 of the metals.", "The remaining notes are on the crystal's structure and ground state.", "The magnetic order is undecided, since the lowest states are too close to rank with confidence. DFT often gives a metal weak moments that the real one lacks, so this one's may not be real.", "The ground state leaves out spin–orbit coupling, which is strong on Rh, and can change or remove the moments, and with them the order and any gap."]}, "run_times": {"this_property": ["r²SCAN single point (10 atoms, 128 k-points, spin-polarised, light settings): 9 s on 4 vCPUs (AMD EPYC).", "r²SCAN single point with exchange couplings (10 atoms, 648 k-points, spin-polarised): 6.2 min on 8 vCPUs (Intel Xeon).", "UppASD, classical Heisenberg Monte Carlo temperature scan with the model's ground state (2 spins and 877 couplings per cell, supercells of some thousands of spins): 17 min on 2 vCPUs (AMD EPYC).", "Together these used 85 vCPU-minutes."]}}